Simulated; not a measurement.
{"formula": "Ca8AgAu2", "space_group": "Cm", "property": "Mössbauer parameters", "of": {"nucleus": "197Au"}, "method": {"name": "r²SCAN", "program": "dft", "known_error": "Those of linear gold(I) were 11 to 38% too small, and those of square-planar gold(III) up to 1.9 mm/s off, most of all where the measured one is near zero."}, "notes": ["Spin–orbit coupling is left out, which can move the gradients at and beside Au. In our tests it moved some heavy elements' by next to nothing, and Bi's in Bi₂Se₃ by over half.", "The line was fitted to shifts from −1.47 to +2.45 mm/s, so one outside that range may be further off."], "structure": {"cell": {"a": 9.175, "b": 13.315, "c": 6.126, "beta": 105.97}, "sites": [["Ca", "2a", 0, 0, 0], ["Ca", "2a", 0.2639, 0, 0.6154], ["Ca", "4b", 0.1283, 0.2714, 0.8032], ["Ca", "4b", 0.3309, 0.3687, 0.3935], ["Ca", "4b", 0.4293, 0.1322, 0.2042], ["Ag", "2a", 0.6334, 0, 0.9536], ["Au", "4b", 0.1325, 0.1857, 0.3109]], "relaxed_in": "r²SCAN", "starting_structure": "a calculated one from the Alexandria database"}, "values": {"sites": {"Au": {"isomer_shift_mm_per_s": null, "quadrupole_splitting_mm_per_s": -1.13, "Vzz_1e21_V_per_m2": -10.3, "asymmetry": 0.44, "Vzz_axis": "at 82° to its shortest bond (to Ca)"}}}, "ground_state": {"method": "r²SCAN", "program": "dft", "energy_above_hull_meV_per_atom": 70, "magnetic_order": "none"}, "notes_on_the_results": {"notes": ["The parameters are for atoms at rest. Velocities are for the γ ray of 77.3 keV. The splitting has the sign of eQVzz, for the ground level's tabulated quadrupole moment Q of +547 mb (Stone, IAEA, INDC(NDS)-0833, 2021).", "At Au the isomer shift comes out as +7.01 mm/s.", "By Löwdin's projections in the DFT code, Au's d orbitals hold 9.67 electrons, and dxy + dx²−y² − (dxz + dyz)/2 − dz² is −0.01, with z along the axis of Vzz. These counts move charge from anions to cations, so they compare only between sites with like neighbours, and to about 0.03 electron. A positive imbalance makes Vzz more positive, but uneven p orbitals, which aren't counted, often outweigh it.", "The isomer shift is against a source in Pt, from the density at the nucleus by a straight line that is fitted to the measured shifts of 12 sites. It misses those by nearly a fifth of their range, so the shift isn't given as a value."]}, "run_times": {"this_property": ["r²SCAN single point with electric field gradients (11 atoms, 588 k-points): 4.1 min on 4 vCPUs (Intel Xeon).", "r²SCAN single point with electric field gradients on a coarser k-mesh as a check (11 atoms, 288 k-points): 2.4 min on 4 vCPUs (Intel Xeon).", "r²SCAN single point (11 atoms, 288 k-points): 29 s on 16 vCPUs (AMD EPYC).", "Together these used 34 vCPU-minutes."]}}